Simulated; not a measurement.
{"formula": "Si", "space_group": "Fd-3m", "property": "point defect", "of": {"defect": "Ga on Si's site"}, "method": {"name": "r²SCAN supercell at one k-point, searched from several starting structures in PBEsol, corrected for its size, and set against HSE06's band edges, with the energies of the states that are stable or nearly so from a larger supercell of 128 atoms", "program": "VASP 6.6.1, with our DFT code for the band edges and the permittivity, and pydefect 0.10.1 for the correction", "known_error": "Twenty-four acceptors' levels were 0.26 eV from measured ones on average, and mostly too deep; formation energies were 0.5 eV off for Schottky and Frenkel pairs, nearly all in halides, and a like calculation of neutral oxygen vacancies was 0.8 eV off; those tests had no larger supercell, with which 21 acceptors' error fell from 0.22 to 0.16 eV."}, "notes": ["Charges from +1 to −1 were calculated, in a supercell of 54 atoms whose images lie 11.5 Å apart. There, at one mean-value k-point, away from Γ, VASP relaxed six defect structures with PBEsol, and then, with r²SCAN, the best at each charge that the defect held. A relaxation stops, often at its first step in the second functional, once it is predicted to gain under 4 meV more in the first or 8 meV in the second, and that gain is counted. One that runs out of steps may have up to 50 meV left. The size correction (after Kumagai and Oba) uses a static permittivity of 11.7."], "caution": "Some of these results are doubtful; see the notes after them.", "values": {"host_band_gap_eV": 1.15, "stable_charges": [0, -1], "transition_levels": [{"charges": "0/-1", "above_valence_band_eV": 0.14, "below_conduction_band_eV": 1.0, "kind": "probably a shallow acceptor"}], "formation_energy_with_fermi_level_at_valence_band_top_eV": {"0": 1.0, "-1": 1.15}, "formation_energy_with_fermi_level_in_mid_gap_eV": 0.57, "growth_for_these_energies": {"favours_the_defect": "most", "chemical_potentials_from_elements_at_0_K_eV": {"Ga": 0.0, "Si": 0.0}, "in_equilibrium_with": ["elemental Ga"]}, "unpaired_electrons": {"0": 1, "-1": 0}}, "measured": ["Measured on Si (Fd-3m): defect level above the valence band 0.074 eV (for Ga, shallow acceptor).", "Measured on Si (Fd-3m): defect level above the valence band 0.071 eV (for Ga, acceptor ionization energy).", "Measured on Si (Fd-3m): defect level above the valence band 0.073 eV (for Ga, acceptor, ionization energy).", "Measured on Si (Fd-3m): defect level above the valence band 0.074 eV (for Ga, acceptor, shallow).", "Measured on Si (Fd-3m): defect level above the valence band 0.067 eV (for Ga, acceptor).", "Measured on Si (Fd-3m): defect level above the valence band 0.07 eV (for Ga, acceptor, substitutional)."], "structure": {"origin_choice": 2, "cell": {"a": 5.444}, "sites": [["Si", "8a", 0.125, 0.125, 0.125]], "relaxed_in": "r²SCAN", "starting_structure": "a measured one from the Crystallography Open Database"}, "ground_state": {"method": "r²SCAN", "program": "our DFT code", "energy_above_hull_meV_per_atom": 0, "magnetic_order": "none"}, "notes_on_the_results": {"notes": ["Aligned by the mean electrostatic potential, HSE06's valence-band top lies 0.27 eV below r²SCAN's, and its conduction-band bottom 0.09 eV above r²SCAN's, whose gap is 0.79 eV with the supercell's settings. Unless it is said below, a deep level stays put while those edges move, so its depth changes by that edge's shift.", "With r²SCAN, VASP also relaxed the states that are stable or nearly so in a larger supercell, of 128 atoms whose images lie 15.4 Å apart, and corrected them likewise. That changed their energies by +0.02 eV at +1, +0.03 eV at 0 and −0.02 eV at −1. The results include those changes, while the structures and any other state's energy are the first cell's. Counting from the valence-band top, the first cell alone gave (0/−1) at 0.19 eV.", "At a charge of 0 the hole has a wide orbital made of the band's own states, so that hole's energy is counted from the valence-band top, and moves with it from r²SCAN to HSE06.", "At a charge of −1, it has 4 Si at 2.38 Å, where Si had 4 Si at 2.36 Å. At a charge of 0, with one unpaired electron and 39% of the atoms' spin on one Ga and five Si, it has 4 Si at 2.37 to 2.40 Å, where Si had 4 Si at 2.36 Å.", "With the Fermi level at the valence-band top, the formation energy is 1.04 eV at a charge of +1. By these runs that charge is never stable, and in a larger cell the defect may not keep it.", "The level (0/−1) is probably shallow, since nearly all of its depth is the correction for the cell's size. Only the nearest neighbours are listed, so longer bonds may be left out.", "The remaining notes are on the crystal's structure and ground state.", "At its size, the gap in r²SCAN is typically 20 to 40% too narrow, by our tests, and can be under half the real one."]}, "run_times": {"this_property": ["Our DFT code, r²SCAN single point (2 atoms, 6×6×6 k-mesh): 5 s on 4 vCPUs (Intel Xeon).", "Our DFT code, HSE06 single point with band energies (2 atoms, 7×7×7 k-mesh, bands at 3 k-points): 4 s on 16 vCPUs (Intel Xeon).", "Our DFT code, r²SCAN single point with band energies (2 atoms, 432 k-points, bands at 4 k-points): 5 s on 4 vCPUs (Intel Xeon).", "Our DFT code, r²SCAN DFPT Γ-point phonons, permittivity and Born charges with their ground state (2 atoms, 7×7×7 k-mesh, 12×12×12 k-mesh for the density and further k-points of its own for the field's response): 14 s on 4 vCPUs (Intel Xeon).", "pydefect, finite-size charge corrections, 8 runs: 2 to 3 s each on 4 vCPUs (AMD EPYC), summing to 18 s.", "Its runs, timed or not, include those on the perfect crystal, and any on an element, but not those behind its hull of competing phases."]}}